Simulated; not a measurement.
{"formula": "SrCO3", "space_group": "C2/m", "property": "relaxed structure and formation energy", "method": {"name": "r²SCAN", "program": "dft", "known_error": "On oxides and halides in our tests, it missed measured formation enthalpies by 0.07 eV per atom and volumes by 1% on average. Its competing phases and elements may have used any of our builds. Put on one zero, their energies agreed within 0.13 meV per atom in nine of ten, but about one magnetic run in fifty ended in another state."}, "notes": ["A learned potential took the relaxation's first steps, and DFT finished it. No distortion of lower symmetry was looked for, except any that an order of spins or orbitals brings, so the crystal may be unstable against one.", "The hull is built from a list of measured and predicted phases of these elements, in the same method. Most of those were relaxed by a learned potential and then loosely by DFT, which in a few left the potential's cell as it was.", "A label such as Sr1 counts that element's sites, in the structure's order.", "The gap in r²SCAN is typically 20 to 30% too narrow, by our tests."], "values": {"formation_energy_eV_per_atom": -2.418, "energy_above_hull_meV_per_atom": 46, "cohesive_energy_eV_per_atom": 6.0, "band_gap_eV": 4.95, "gap_is_direct": false, "least_direct_gap_eV": 5.01, "density_g_per_cm3": 3.64, "volume_Å3_per_atom": 13.47, "magnetic_order": "none", "dimensions_of_bonding": 3, "is_polar": false, "nearest_neighbours_Å": {"C–O": 1.27, "Sr–O": 2.43}, "neighbours": {"Sr1": "8 O (4 at 2.58 and 4 at 2.70 Å) [distorted SrO₈ cube]", "Sr2": "10 O (2 at 2.43, 4 at 2.71 and 4 at 2.88 Å)", "C": "3 O (1 at 1.27 and 2 at 1.29 Å)", "O1": "1 C at 1.27 Å and 3 Sr (1 at 2.43 and 2 at 2.88 Å)", "O2": "1 C at 1.29 Å and 3 Sr (1 at 2.58, 1 at 2.70 and 1 at 2.71 Å)"}, "shortest_distances_of_other_pairs_Å": {"Sr–C": 3.09}, "lowest_mixture_of_other_formulas": [{"formula": "CO2", "space_group": "Pa-3", "share_of_atoms": 0.6, "formation_energy_eV_per_atom": -1.365, "structure_is_from": "the Materials Project"}, {"formula": "SrO", "space_group": "Fm-3m", "share_of_atoms": 0.4, "formation_energy_eV_per_atom": -2.976, "structure_is_from": "the Materials Project"}], "energy_above_that_mixture_meV_per_atom": -409}, "measured": ["Measured on SrCO3 (strontianite, Pnma): density 3.785 g/cm³ (299 K, X-ray cell volume).", "Measured on SrCO3 (Pnma): density 3.7 g/cm³ (288 to 298 K).", "Measured on SrCO3 (strontianite, Pnma): density 3.8 g/cm³ (specific gravity).", "Measured on SrCO3 (strontianite, Pnma): formation enthalpy -1218.7 kJ/mol (298 K).", "Measured on SrCO3 (Pnma): formation enthalpy -1220.1 kJ/mol (298 K).", "Measured on SrCO3 (Pnma): volume 12.84 Å³/atom (diffraction)."], "structure": {"cell": {"a": 6.947, "b": 5.112, "c": 8.234, "beta": 112.91}, "sites": [["Sr", "2a", 0, 0, 0], ["Sr", "2c", 0, 0, 0.5], ["C", "4i", 0.4582, 0, 0.2685], ["O", "4i", 0.3771, 0, 0.591], ["O", "8j", 0.1289, 0.282, 0.802]], "relaxed_in": "r²SCAN", "before_relaxation": {"source": "a calculated one from the Materials Project", "space_group": "C2/m", "cell": {"a": 7.033, "b": 5.194, "c": 8.37, "beta": 112.9}, "sites": [["Sr", "2a", 0, 0, 0], ["Sr", "2c", 0, 0, 0.5], ["C", "4i", 0.4656, 0, 0.2676], ["O", "4i", 0.374, 0, 0.5897], ["O", "8j", 0.1195, 0.2833, 0.8037]]}}, "notes_on_the_results": {"notes": ["Through its 8 O, Sr1 shares edges with 6 Sr and 2 C, and corners with 4 Sr and 4 C. Through its 10 O, Sr2 shares edges with 8 Sr and 4 C, and corners with 4 Sr and 2 C. Through its 3 O, C shares edges with 3 Sr, and corners with 3 Sr.", "The formation energy is relative to fcc Sr (ferromagnetic in r²SCAN, unlike the real metal; the moments lower that metal by about 8 meV per Sr atom), graphite and O₂ molecules.", "The crystal lies 46 meV per atom above another structure of this formula, a measured one (COD 9008198) in space group Pnma. That structure has a formation energy of −2.464 eV per atom and 12.9 Å³ per atom, and is listed with 20 atoms in its primitive cell. On its own mesh of k-points, that structure's gap is 5.1 eV in r²SCAN.", "No moments survive from a start with parallel spins.", "The band gap is indirect, from the zone-boundary point k = (1, 0, 0) to Γ. The least direct gap lies at Γ. Here k is in the reciprocal axes of the conventional cell."]}, "run_times": {"relaxation_and_ground_state": ["The learned potential PET-MAD, first guess at the structure, which DFT may not use (10 atoms): 13 s on 4 vCPUs (AMD EPYC).", "r²SCAN single point, 2 runs (10 atoms): 5 s (72 k-points, spin-polarised) and 8 s (300 k-points) on 4 vCPUs.", "r²SCAN relaxation (10 atoms, 72 k-points, 7 steps): 7 s on 4 vCPUs (Intel Xeon).", "r²SCAN single point with band energies, 2 runs (10 atoms, 72 k-points): 5 s (bands at 30 k-points) and 8 s (bands at 117 k-points) on 4 vCPUs.", "Together these used 3.1 vCPU-minutes."]}}